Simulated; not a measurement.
{"formula": "Cu2InAlSe4", "space_group": "I-4", "property": "Raman spectrum", "method": {"name": "harmonic modes at Γ, from force constants, Born charges and Raman tensors by perturbation theory in r²SCAN, with Placzek's formula for a powder's areas at 532 nm and 300 K, off resonance", "program": "The DFT code, with our own scripts for the modes, their symmetries and their areas", "known_error": "In our tests on 40 insulators, half of 110 measured Raman lines were met within 1.4%, and nine in ten within 7%."}, "notes": ["Strongest means of largest area. Widths aren't calculated, and a narrow line may stand taller.", "Stability away from Γ wasn't calculated.", "The remaining notes are on the crystal's structure and ground state.", "r²SCAN puts Cu's and Ag's filled d levels too high, so such a compound's gap is typically 0.6 to 1.1 eV too narrow, and can close."], "caution": "Some of these results are doubtful; see the notes after them.", "values": {"lines_allowed_by_symmetry": 15, "strongest_line_cm-1": null, "strongest_line_percent_of_area": null, "strongest_line_efficiency_1e-9_per_cm_per_sr": null, "total_efficiency_1e-9_per_cm_per_sr": null, "lines": [{"frequency_cm-1": 60, "symmetry": "E", "area_percent_of_strongest": null, "kinetic_energy_and_motion": "Cu 51%, Se 35%"}, {"frequency_cm-1": 145, "symmetry": "E", "area_percent_of_strongest": null, "kinetic_energy_and_motion": "Cu 65%, Se 25%; stretches Cu–Se"}, {"frequency_cm-1": 167, "symmetry": "B", "area_percent_of_strongest": null, "kinetic_energy_and_motion": "Cu 45%, Se 35%, In 16%; stretches Cu–Se"}, {"frequency_cm-1": 173, "symmetry": "A", "area_percent_of_strongest": null, "kinetic_energy_and_motion": "Se 100%; stretches Cu–Se"}, {"frequency_cm-1": 178, "symmetry": "A", "area_percent_of_strongest": null, "kinetic_energy_and_motion": "Se 100%"}, {"frequency_cm-1": 181, "symmetry": "B", "area_percent_of_strongest": null, "kinetic_energy_and_motion": "Se 64%, Cu 32%; stretches Cu–Se"}, {"frequency_cm-1": 183, "symmetry": "E", "area_percent_of_strongest": null, "kinetic_energy_and_motion": "Se 66%, Cu 34%; stretches Cu–Se"}, {"frequency_cm-1": 221, "symmetry": "B", "area_percent_of_strongest": null, "kinetic_energy_and_motion": "Se 72%, In 24%"}, {"frequency_cm-1": 337, "symmetry": "B", "area_percent_of_strongest": null, "kinetic_energy_and_motion": "Al 82%, Se 17%; stretches Al–Se"}, {"frequency_cm-1": 343, "symmetry": "E", "area_percent_of_strongest": null, "kinetic_energy_and_motion": "Al 83%, Se 17%; stretches Al–Se"}], "other_lines_cm-1": [74, 88, 91, 200, 209], "optical_modes_by_where_symmetry_allows_them": {"Raman": "3A", "Raman and infrared": "6B + 6E"}, "mean_electronic_permittivity": 8.57}, "structure": {"cell": {"a": 5.697, "c": 11.362}, "sites": [["Cu", "2a", 0, 0, 0], ["Cu", "2c", 0, 0.5, 0.25], ["In", "2b", 0, 0, 0.5], ["Al", "2d", 0, 0.5, 0.75], ["Se", "8g", 0.2337, 0.2369, 0.8681]], "relaxed_in": "r²SCAN", "starting_structure": "a calculated one from the Materials Project"}, "ground_state": {"method": "r²SCAN", "program": "dft", "energy_above_hull_meV_per_atom": 4, "magnetic_order": "none"}, "notes_on_the_results": {"notes": ["Of the 15 lines, 10 are described in full.", "In r²SCAN the least direct gap is only 0.69 eV, which is too small for us to rely on a response of third order. So the lines' areas are unsettled, and nothing that rests on them counts as a value.", "By the unsettled areas, the line of largest area, at 178 cm⁻¹ and of symmetry A, has an efficiency of 16696 × 10⁻⁹ per cm and steradian, and 66% of the area of all the transverse lines. Together, they have 25250 in the same unit.", "With a least direct gap of only 0.69 eV in r²SCAN, the Raman strengths are rough, and in our test a gap of 1.2 eV gave ZnO the wrong strongest line. They grow fast as a gap narrows, so any error in the gap shows in them, and a laser of 2.33 eV that is near the real gap, or above it, gives other strengths, by resonance.", "Polar modes are given at their transverse frequencies, with only the Raman area that is scattered near those. Their longitudinal and oblique waves scatter at other frequencies, up to 358 cm⁻¹, and are left out of the lines, the total and the shares."]}, "run_times": {"this_property": ["r²SCAN DFPT Γ-point phonons, permittivity and Born charges with their ground state (8 atoms, 200 k-points, 1,792-point k-mesh for the field's response in a reduced basis): 21 min on 16 vCPUs (AMD EPYC).", "r²SCAN DFPT Raman tensors and χ⁽²⁾ with their ground state (8 atoms, 4×4×4 k-mesh, 1,200-point k-mesh for the field's response in a reduced basis): 95 min on 32 vCPUs (Intel Xeon).", "Together these used 56 vCPU-hours."]}}